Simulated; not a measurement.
{"formula": "Li2Ag2Al", "space_group": "C2/m", "property": "Bader charges", "method": {"name": "r²SCAN, with Bader's analysis of the density", "program": "our DFT code", "known_error": "In our tests on over 100 crystals, our DFT code's and VASP's mean charges of an element differed by 0.01 e in the median, and by about 0.3 e at most, in perchlorates, where our DFT code's match a calculation with all the electrons."}, "notes": ["A Bader charge is not an oxidation state: in a salt it's usually smaller, and in an alloy it also counts how the atoms share the space.", "Our own script averages the atoms' charges, and gives any maximum of the density on a bond between two like atoms of a non-metal or metalloid to those atoms.", "Electrons between the atoms, as in an electride, count as an atom's unless the density has a maximum there."], "values": {"mean_charges_e": {"Li": 0.85, "Ag": -1.17, "Al": 0.65}, "mean_basin_volumes_Å3": {"Li": 3.6, "Ag": 27.4, "Al": 16.4}}, "structure": {"cell": {"a": 7.624, "b": 4.427, "c": 5.278, "beta": 118.34}, "sites": [["Li", "4i", 0.2027, 0, 0.6073], ["Ag", "4i", 0.3968, 0, 0.1903], ["Al", "2a", 0, 0, 0]], "relaxed_in": "r²SCAN", "starting_structure": "a calculated one from the Alexandria database"}, "ground_state": {"method": "r²SCAN", "program": "our DFT code", "energy_above_hull_meV_per_atom": 10, "magnetic_order": "none"}, "notes_on_the_results": {"notes": ["The remaining notes are on the crystal's structure and ground state.", "The crystal's structure is within 0.1 Å of space group R-3m."]}, "run_times": {"this_property": ["Our DFT code, r²SCAN single point with Bader charges (5 atoms, 1,089 k-points): 17 s on 4 vCPUs (Intel Xeon)."]}}